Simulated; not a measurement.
{"formula": "LaTe3", "space_group": "Cmcm", "property": "sound speeds, the Debye temperature, and rough estimates of the thermal conductivity", "method": {"name": "Christoffel's equation for sound, starting from the crystal as relaxed in optB88-vdW", "program": "VASP 6.6.1", "run_in": "optB88-vdW", "by_quantity": ["Debye temperature, longitudinal speed of sound, transverse speed of sound: optB88-vdW, from the elastic constants"], "in_general": "The elastic constants, from strained cells in the ground state's own method, give the speeds and the Debye temperature. Cahill's model gives the conductivity of a glass, and Slack's formula a rough one for the crystal, with no scattering calculated and the anharmonicity guessed from Poisson's ratio. In our test on 51 measured crystals, with r²SCAN's elastic constants, Slack's was typically off by a factor of 2.6, either way. The ground state's own program gives the stresses. Our own scripts fit the elastic constants to them, and apply the published formulas."}, "caution": "Some of these results are doubtful; see the notes after them.", "structure": {"cell": {"a": 4.443, "b": 26.663, "c": 4.444}, "sites": [["La", "4c", 0, 0.1695, 0.25], ["Te", "4c", 0, 0.2956, 0.25], ["Te", "4c", 0, 0.5711, 0.25], ["Te", "4c", 0, 0.9291, 0.25]], "relaxed_in": "optB88-vdW", "starting_structure": "a calculated one from the Materials Project"}, "values": {"longitudinal_sound_speed_of_a_polycrystal_in_km/s": 3.19, "shear_sound_speed_of_a_polycrystal_in_km/s": 1.76, "Debye_mean_of_the_sound_speeds_in_km/s": 1.86, "highest_sound_speed_in_any_direction_in_km/s": 4.26, "lowest_sound_speed_in_any_direction_in_km/s": 1.31, "acoustic_impedance_of_a_polycrystal_in_MRayl": 21.0, "Debye_temperature_from_the_elastic_constants_in_K": 173, "least_lattice_thermal_conductivity_at_300_K_by_Cahill's_model_in_W/(m_K)": 0.35, "lattice_thermal_conductivity_at_300_K_by_Slack's_formula_in_W/(m_K)": null}, "notes_on_the_results": {"notes": ["Sound, from the elastic constants by VASP's optB88-vdW: in a polycrystal 3.19 km/s lengthwise and 1.76 in shear, from a bulk modulus of 39.5 GPa, a shear modulus of 20.5 GPa and a density of 6.58 g/cm³. Its acoustic impedance is 21.0 MRayl.", "The three waves' speeds in km/s are 3.72, 2.67 and 1.31 along a; 2.72, 1.31 and 1.31 along b; 3.71, 2.67 and 1.31 along c. Over all directions they range from 1.31 to 4.26.", "Debye temperature: 173 K, from a mean speed of 1.86 km/s, which is over the single crystal's directions and weights the slowest waves most.", "Cahill's model gives 0.35 W/(m K) at 300 K for the conductivity that its lattice would have as a glass, which is roughly the least that it could have.", "In optB88-vdW it is a metal, whose electrons carry and scatter heat, so Slack's estimate is left out.", "A strain moves atoms by up to 0.09 Å, so a constant may depend on the strain's size."]}, "run_times": {"this_calculation": ["The learned potential PET-OMat, finite-difference Hessian to precondition DFT's relaxation, 7 runs (8 atoms): 7 to 14 s each on 4 vCPUs, summing to 63 s.", "VASP, optB88-vdW relaxation in a fixed cell for the elastic constants, 7 runs (8 atoms, 15×15×15 k-mesh): from 33 min (2 steps) to 2.0 h (4 steps) on 16 vCPUs, summing to 11 h.", "VASP, optB88-vdW single point for the elastic constants (8 atoms, 15×15×15 k-mesh): 17 min on 16 vCPUs (Intel Xeon).", "Together these used 181 vCPU-hours."]}}